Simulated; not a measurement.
{"formula": "Rb3Cr(OH)6", "space_group": "R-3c", "property": "effective masses", "method": {"name": "r²SCAN+U without spin–orbit coupling or phonons, as the bare bands' conductivity masses, averaged over each edge's carriers at 300 K", "program": "The DFT code and BoltzTraP2 26.3.1"}, "notes": ["A carrier's mass is the harmonic mean over directions.", "The distance to the next band is the least at one k-point, among the states within 0.1 eV of the edge.", "The moments are held in their order, which a real crystal may have lost at 300 K. Another order, even of nearly the same energy, can halve or double a heavy mass.", "Values are capped at 50 mₑ. A heavier mass is only rough, and the interpolation's noise can make it far too light.", "These masses can depend strongly on the U, and with the same U two codes differed by a quarter in one of our tests. Real carriers in such a crystal may hop as small polarons, which are left out.", "Coordinates of k are in the reciprocal axes of the conventional cell.", "The remaining notes are on the crystal's structure and ground state.", "In our tests on oxides, the gap in r²SCAN with a U missed measured ones by 0.5 eV on average, and was about as often too wide as too narrow.", "r²SCAN+U can choose the wrong magnetic order, or give one to a crystal that really has none."], "caution": "Some of these results are doubtful; see the notes after them.", "structure": {"cell": {"a": 11.123, "c": 11.375}, "sites": [["Rb", "18e", 0.3731, 0, 0.25], ["Cr", "6b", 0, 0, 0], ["O", "36f", 0.0087, 0.1506, 0.3948], ["H", "36f", 0.0552, 0.1447, 0.3255]], "relaxed_in": "r²SCAN+U (U = 1 eV on Cr)", "starting_structure": "a calculated one from the Materials Project"}, "values": {"electron_mass_mₑ": 0.55, "electron_masses_by_direction_mₑ": {"in the ab plane": 0.58, "along c": 0.49}, "electron_density_of_states_mass_mₑ": 0.54, "effective_density_of_conduction_states_at_300_K_per_cm3": 9.9e+18, "conduction_bottom_at": "Γ", "distance_to_the_next_conduction_band_of_its_spin_eV": 0.88, "hole_mass_mₑ": "over 50", "hole_masses_by_direction_mₑ": {"in the ab plane": "over 50", "along c": "over 50"}, "hole_density_of_states_mass_mₑ": 31, "effective_density_of_valence_states_at_300_K_per_cm3": 4.4e+21, "valence_top_at": "zone-boundary point k = (0, 1, 0.5)", "distance_to_the_next_valence_band_of_its_spin_eV": 0.0}, "ground_state": {"method": "r²SCAN+U", "program": "dft", "energy_above_hull_meV_per_atom": 0, "magnetic_order": "antiferromagnetic"}, "notes_on_the_results": {"notes": ["Holes, whose edge lies at the zone-boundary point k = (0, 1, 0.5): 70 mₑ in the ab plane and 94 along c, with a harmonic mean of 76. Their density-of-states mass, with all bands and valleys, is 31.2 mₑ. Two bands of one spin meet at the edge.", "The remaining notes are on the crystal's structure and ground state.", "Learned potentials relaxed some other structures of this formula and put them higher, and DFT didn't calculate them, so one may still be lower."], "on_the_method": {"known_error": "We have no test on magnets or on bands as narrow as its holes', whose masses depend strongly on the functional and the U, and whose real carriers often hop as small polarons."}}, "run_times": {"this_property": ["r²SCAN+U single point with band energies, 5 runs (32 atoms, 5×5×5 k-mesh, spin-polarised): from 22 s (bands at 32 k-points) to 58 s (bands at 320 k-points) on 16 vCPUs (AMD EPYC), summing to 3.3 min.", "BoltzTraP2, band interpolation and Boltzmann transport (32 atoms, 8 bands, 156 irreducible k-points): 6 s on 4 vCPUs (Intel Xeon).", "Together these used 53 vCPU-minutes."]}}